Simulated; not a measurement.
{"formula": "Ca8CuZn2", "space_group": "C2/m", "property": "Bader charges", "method": {"name": "r²SCAN, with Bader's analysis of the density", "program": "our DFT code", "known_error": "In our tests on over 100 crystals, our DFT code's and VASP's mean charges of an element differed by 0.01 e in the median, and by about 0.3 e at most, in perchlorates, where our DFT code's match a calculation with all the electrons."}, "notes": ["Sites are numbered by element in the order of the structure's list, and are given only where an element's atoms differ by 0.05 e or more.", "A Bader charge is not an oxidation state: in a salt it's usually smaller, and in an alloy it also counts how the atoms share the space.", "Our own script averages the atoms' charges, and gives any maximum of the density on a bond between two like atoms of a non-metal or metalloid to those atoms.", "Electrons between the atoms, as in an electride, count as an atom's unless the density has a maximum there."], "caution": "The crystal's structure or ground state is in some doubt; see the notes after the results.", "values": {"mean_charges_e": {"Ca": 1.11, "Cu": -3.07, "Zn": -2.92}, "charges_of_unlike_sites_e": {"Ca1": 1.06, "Ca2": 1.18, "Ca3": 1.11, "Ca4": 1.11}, "mean_basin_volumes_Å3": {"Ca": 20.3, "Cu": 62.9, "Zn": 60.3}}, "structure": {"cell": {"a": 18.809, "b": 5.283, "c": 7.266, "beta": 106.65}, "sites": [["Ca", "4i", 0.0933, 0, 0.4399], ["Ca", "4i", 0.1638, 0, 0.9674], ["Ca", "4i", 0.2928, 0, 0.6832], ["Ca", "4i", 0.468, 0, 0.2053], ["Cu", "2a", 0, 0, 0], ["Zn", "4i", 0.3148, 0, 0.2837]], "relaxed_in": "r²SCAN", "starting_structure": "a calculated one from the Alexandria database"}, "ground_state": {"method": "r²SCAN", "program": "our DFT code", "energy_above_hull_meV_per_atom": 53, "magnetic_order": "antiferromagnetic"}, "notes_on_the_results": {"notes": ["The remaining notes are on the crystal's structure and ground state.", "Only some starts reach its moments, and DFT often gives such a metal moments that the real one lacks, so this one's may not be real."]}, "run_times": {"this_property": ["Our DFT code, r²SCAN single point with Bader charges, 2 runs (22 atoms, 144 k-points, spin-polarised): 3.9 to 7.0 min each on 16 vCPUs (AMD EPYC)."]}}